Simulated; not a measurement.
{"material": "amorphous Ge₃₅Se₃₈Te₂₇", "family": "selector and phase-change alloys", "design": {"base": "Ge", "second": "Se", "second_percent": 38, "third": "Te", "third_percent": 27, "fourth": null, "fourth_percent": 0}, "nominal_atomic_percent": {"Ge": 35.0, "Se": 38.0, "Te": 27.0}, "method": "One cell of this glass, which learned potentials quenched from the melt and DFT then relaxed. One cell's values scatter about the glass's. The melts were cooled under a load, which was chosen to bring six trial glasses near their measured densities. So fast a quench leaves more disorder than a real glass has, and the composition may really crystallise or unmix. VASP then calculated the cells in r²SCAN+rVV10 at one k-point, without spin. A cell counts as relaxed if no force is over 0.15 eV/Å. A learned potential proposes how the ions follow a strain or a field, and directions in which it slides are pinned. That can leave one cell's modulus a fifth too high. The moduli are Voigt's averages, an upper bound. Neighbours are counted within 0.4 Å of the sum of their covalent radii but not across four-membered rings, and their means are over the atoms. The mean bond length averages each kind of bond's median. The formation energy is from the elements' crystals and molecules, whose runs had their own cutoff and k-meshes, with no correction. The electrons' responses are plain r²SCAN's. The spectrum is of independent electrons on a finer mesh, with the empty bands raised by HSE06's shift. Tauc's line is fitted where α is 100,000 to 400,000 per cm. The index is at 1550 nm, from that spectrum alone. The index leaves out the defects' absorption, below the Tauc gap or under 0.25 eV in r²SCAN. A nearly gapless cell's index can be a fifth from the others'.", "check_against_measurements": {"summary": "Against measurements on chalcogenide films and glasses, this method's mean error, and its root-mean-square error in a change, were: density 3% low and 4% (32 cases, and 1 with no value); Young's modulus 14% low and 20% (32 cases); index 7% high and 11% (18 cases); dielectric constant κ 4% high and 24% (8 cases, and 2 with no value); Tauc gap 22% low and 29% (27 cases). Over amorphous materials of all sorts, they were 1% high and 2% for 50 bond lengths, and 1% high and 13% for 53 coordination numbers. Between like materials the Tauc gap did no better than predicting no change. There were too few cases to judge dielectric constant κ. No formation energy or thermal conductivity was compared.", "properties": {"density": {"bar": "met", "least_change_taken_as_resolved": "10%"}, "Young's modulus": {"bar": "missed, with an error in a change of 20%, against a bar of 13% and 44% for predicting no change", "least_change_taken_as_resolved": "22%"}, "refractive index": {"bar": "missed, with an error in a change of 11%, against a bar of 3.5% and 22% for predicting no change", "least_change_taken_as_resolved": "13%"}, "mean bond length": {"bar": "missed, with an error in a change of 2.7% among films, against a bar of 2% and 22% for predicting no change", "least_change_taken_as_resolved": "4%"}, "mean coordination number": {"bar": "missed, with an error in a change of 13% (15% among films), against a bar of 10% and 69% for predicting no change", "least_change_taken_as_resolved": "17%"}}, "failed": {"Tauc gap, between like materials": "an error in a change of 29%, against a bar of 9% and 24% for predicting no change"}}, "atoms_in_the_cell": {"Ge": 35, "Se": 38, "Te": 27}, "density_g_per_cm3": 4.738, "youngs_modulus_gpa": 17.409, "mean_coordination": 2.7, "mean_bond_length_angstrom": 2.496, "formation_energy_ev_per_atom": -0.097, "bulk_modulus_gpa": 14.283, "shear_modulus_gpa": 6.712, "failures": [], "structure_from_the_learned_potential": {"cubic_cell_side_angstrom": 14.539, "positions_angstrom": {"Ge": [[4.534, 12.193, 7.856], [4.048, 3.483, 12.585], [0.282, 7.341, 0.599], [12.763, 12.263, 2.01], [12.838, 12.428, 5.478], [0.051, 8.075, 4.057], [2.418, 1.493, 4.376], [13.654, 2.144, 9.475], [11.315, 12.078, 9.771], [14.485, 11.891, 8.496], [12.729, 8.922, 9.643], [0.124, 5.071, 10.76], [7.203, 5.217, 6.615], [8.265, 7.577, 3.32], [11.586, 6.332, 2.741], [5.367, 0.046, 4.649], [0.413, 8.241, 7.386], [7.264, 12.875, 14.5], [0.21, 3.185, 12.357], [9.114, 12.759, 4.395], [6.754, 0.848, 12.779], [7.833, 3.883, 2.278], [5.17, 2.059, 6.149], [11.17, 0.572, 7.539], [4.933, 9.663, 0.168], [6.527, 10.427, 5.48], [7.564, 6.6, 9.95], [7.844, 4.282, 13.089], [3.951, 12.327, 12.793], [6.179, 8.654, 7.168], [6.314, 9.409, 11.812], [2.21, 0.962, 8.164], [0.183, 0.31, 2.032], [12.87, 0.01, 13.47], [10.488, 12.02, 13.52]], "Se": [[0.603, 1.204, 11.11], [10.497, 14.277, 12.94], [3.823, 9.757, 12.558], [7.281, 13.136, 12.122], [5.479, 7.291, 10.745], [12.335, 0.117, 1.608], [12.94, 7.168, 7.944], [13.458, 12.402, 10.714], [12.547, 11.186, 14.431], [9.372, 4.165, 0.319], [2.036, 6.603, 6.932], [8.998, 11.513, 0.767], [7.348, 9.815, 3.349], [3.596, 8.989, 1.998], [6.657, 6.062, 2.624], [10.993, 14.31, 5.27], [11.664, 11.085, 3.72], [0.718, 9.556, 9.351], [12.544, 7.071, 4.791], [13.56, 0.516, 7.754], [3.307, 3.381, 5.494], [7.581, 4.525, 8.827], [10.104, 7.953, 1.839], [10.522, 2.798, 7.786], [5.317, 6.609, 6.322], [5.102, 12.052, 0.692], [3.971, 0.629, 2.796], [14.313, 9.161, 1.995], [5.636, 4.573, 13.997], [7.583, 0.195, 3.975], [7.214, 3.133, 5.502], [0.421, 9.839, 5.613], [0.438, 2.264, 3.344], [9.989, 13.992, 9.276], [7.928, 2.485, 11.517], [0.101, 4.113, 8.592], [6.814, 8.478, 14.132], [2.138, 14.287, 5.947]], "Te": [[2.114, 6.498, 4.276], [1.971, 3.758, 14.221], [4.388, 12.038, 5.16], [6.589, 13.791, 8.14], [8.325, 11.726, 6.838], [12.422, 2.727, 13.386], [11.312, 2.865, 10.378], [9.977, 10.535, 11.432], [13.301, 5.298, 1.106], [4.245, 0.936, 12.113], [7.188, 0.781, 0.785], [2.579, 13.05, 9.369], [4.56, 9.781, 8.824], [9.403, 6.464, 5.718], [4.904, 1.585, 8.677], [1.695, 0.376, 14.452], [8.545, 8.418, 8.304], [12.666, 6.469, 11.728], [2.212, 6.555, 11.038], [10.138, 4.351, 3.82], [3.61, 4.336, 10.188], [9.046, 6.338, 12.03], [14.36, 8.384, 12.772], [0.592, 12.542, 3.12], [1.49, 12.255, 13.746], [11.734, 10.718, 7.608], [2.845, 6.758, 0.981]]}}, "structure_relaxed_by_dft": {"cubic_cell_side_angstrom": 14.659, "positions_angstrom": {"Ge": [[4.485, 12.26, 7.857], [4.013, 3.52, 12.626], [0.336, 7.426, 0.604], [12.865, 12.357, 2.08], [12.93, 12.514, 5.577], [14.624, 8.031, 4.101], [2.472, 1.518, 4.468], [13.7, 2.125, 9.635], [11.473, 12.181, 9.854], [0.015, 12.025, 8.48], [12.984, 9.118, 9.758], [0.006, 5.108, 10.892], [7.353, 5.439, 6.598], [8.396, 7.493, 3.354], [11.672, 6.145, 2.791], [5.465, 0.005, 4.704], [0.458, 8.314, 7.457], [7.301, 13.056, 14.581], [0.161, 3.234, 12.498], [9.31, 12.875, 4.409], [6.753, 0.899, 12.805], [8.127, 3.783, 2.282], [5.324, 2.13, 6.167], [11.262, 0.579, 7.663], [4.97, 9.791, 0.125], [6.704, 10.409, 5.457], [7.546, 6.766, 10.075], [7.801, 4.285, 13.144], [3.956, 12.415, 12.861], [6.313, 8.78, 7.31], [6.225, 9.506, 11.798], [2.272, 1.07, 8.245], [0.217, 0.297, 2.123], [13.076, 0.04, 13.638], [10.618, 12.204, 13.677]], "Se": [[0.518, 1.193, 11.286], [10.699, 14.44, 13.029], [3.758, 9.84, 12.684], [7.337, 13.304, 12.203], [5.401, 7.326, 10.842], [12.481, 0.096, 1.692], [13.151, 7.268, 8.156], [13.648, 12.538, 10.72], [12.611, 11.265, 14.633], [9.41, 4.085, 0.176], [1.923, 6.545, 6.934], [9.047, 11.7, 0.749], [7.397, 9.769, 3.288], [3.637, 9.136, 1.964], [6.842, 5.955, 2.598], [11.115, 14.465, 5.386], [11.755, 11.166, 3.784], [0.827, 9.734, 9.378], [12.651, 6.927, 4.836], [13.66, 0.563, 7.839], [3.446, 3.441, 5.465], [7.828, 4.773, 8.821], [10.252, 7.824, 1.869], [10.537, 2.767, 8.003], [5.333, 6.689, 6.7], [5.133, 12.204, 0.64], [3.977, 0.547, 2.898], [14.395, 9.194, 2.059], [5.611, 4.528, 14.095], [7.572, 14.612, 3.7], [7.335, 3.28, 5.532], [0.318, 9.844, 5.637], [0.45, 2.238, 3.472], [10.066, 14.022, 9.322], [7.778, 2.571, 11.46], [14.56, 4.138, 8.72], [6.844, 8.626, 14.169], [2.236, 14.466, 6.081]], "Te": [[2.184, 6.671, 4.306], [1.991, 3.818, 14.304], [4.539, 12.044, 5.145], [6.57, 13.865, 8.15], [8.446, 11.818, 6.789], [12.528, 2.721, 13.58], [11.344, 2.73, 10.576], [10.126, 10.705, 11.592], [13.571, 5.358, 1.171], [4.228, 0.942, 12.175], [7.194, 0.868, 0.716], [2.573, 13.251, 9.403], [4.479, 9.855, 8.825], [9.304, 6.943, 5.732], [5.005, 1.592, 8.717], [1.732, 0.398, 14.64], [8.472, 8.843, 8.831], [12.708, 6.548, 11.946], [2.103, 6.604, 11.119], [10.603, 3.884, 3.432], [3.463, 4.363, 10.241], [8.997, 6.366, 12.176], [14.438, 8.453, 12.887], [0.589, 12.595, 3.144], [1.486, 12.418, 13.802], [11.874, 10.768, 7.699], [2.909, 6.891, 0.976]]}}, "run_times": ["melt and quench on a learned NEP in LAMMPS, and an anneal on PET-MAD-S 1.6, 6 runs (100 atoms): 723 to 1,490 s each on 4 vCPUs (AMD EPYC, Intel Xeon).", "r²SCAN+rVV10 relaxation in VASP, 6 runs (100 atoms): 671 to 1,259 s each on 16 vCPUs (AMD EPYC, Intel Xeon).", "r²SCAN response to a field in VASP, 4 runs (100 atoms): 1,283 to 2,781 s each on 16 vCPUs (AMD EPYC, Intel Xeon).", "r²SCAN+rVV10 force constants in VASP, 4 runs (100 atoms): 403 to 584 s each on 16 vCPUs (AMD EPYC, Intel Xeon).", "r²SCAN+rVV10 elastic constants in VASP, 6 runs (100 atoms): 819 to 1,271 s each on 16 vCPUs (AMD EPYC, Intel Xeon).", "HSE06 levels in VASP, 4 runs (100 atoms): 151 to 244 s each on 16 vCPUs (AMD EPYC, Intel Xeon).", "r²SCAN optical spectrum in VASP, 4 runs (100 atoms): 420 to 818 s each on 16 vCPUs (AMD EPYC, Intel Xeon)."]}